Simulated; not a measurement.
{"formula": "Ba3ScIr2O9", "space_group": "P-3m1", "property": "electric field gradients and quadrupole couplings", "method": {"name": "r²SCAN", "program": "dft", "known_error": "In our tests on 74 crystals, none a known magnet or with a U, 83 quadrupole couplings lay typically 10% from the measured ones, but small ones can be far off, and in four salts with nearly degenerate d orbitals Fe's Mössbauer splittings were mostly 1.6 to 3 times too large."}, "notes": ["Spin–orbit coupling is left out, which can move the gradients at and beside Ir. In our tests it moved some heavy elements' by next to nothing, and Bi's in Bi₂Se₃ by over half.", "The gradients are those of the magnetic state, whose order, uneven filling of the orbitals or slight distortion can give a site a gradient or an asymmetry that the structure's symmetry forbids.", "The remaining notes are on the crystal's structure and ground state.", "Without a U, r²SCAN can turn an insulating oxide or halide with moments into a metal.", "The magnetic orders were compared without spin–orbit coupling, which is strong on Ir, and can change which is lowest.", "r²SCAN can give a metal moments that are too large, or that the real one lacks, and can choose the wrong order."], "caution": "Some of these results are doubtful; see the notes after them.", "values": {"sites": null}, "structure": {"cell": {"a": 5.736, "c": 7.021}, "sites": [["Ba", "1a", 0, 0, 0], ["Ba", "2d", "1/3", "2/3", 0.3333], ["Sc", "1b", 0, 0, 0.5], ["Ir", "2d", "1/3", "2/3", 0.8358], ["O", "3e", 0.5, 0, 0], ["O", "6i", 0.1721, 0.8279, 0.6727]], "relaxed_in": "r²SCAN", "starting_structure": "a calculated one from the Alexandria database"}, "ground_state": {"method": "r²SCAN", "program": "dft", "energy_above_hull_meV_per_atom": 19, "magnetic_order": "ferromagnetic"}, "notes_on_the_results": {"notes": ["The gradients are for atoms at rest. Vzz is the tensor's principal value of largest size, in 10²¹ V/m², and η its asymmetry. C_Q is the size of eQVzz/h, for ¹⁹¹Ir, which has spin 3/2 and Q = +816 mb (Stone, IAEA, INDC(NDS)-0833, 2021). A site's number counts its element's sites in the structure's order. None is given as a value, since a gradient at Ir didn't settle.", "The gradient at Ir didn't settle, since its Vzz of about +0.07 changes by 0.07 on a coarser mesh of k-points.", "Vzz at other sites: Ba1 −1.38, Ba2 +0.70, Sc −0.02, O1 +12.3, O2 +10.2.", "At another element's site that isn't called unsure, a coarser mesh of k-points may change the gradient by up to a quarter, or by 0.04 × 10²¹ V/m² where it is small.", "The remaining notes are on the crystal's structure and ground state.", "The Ir ions lie on a symmetry axis and, by a rough count from the net moment, may have their d level partly filled, and no run started from a Jahn–Teller distortion that alternates from ion to ion. So r²SCAN could have missed a gap that needs such a distortion, or an order of the orbitals or charges.", "Spin–orbit coupling takes the ground state's density of states at the Fermi level from 0.22 to 0.29 per eV per atom."]}, "run_times": {"this_property": ["r²SCAN single point with electric field gradients, 2 runs (15 atoms, spin-polarised, 800 eV cutoff): 48 s (525 k-points) and 75 s (972 k-points) on 16 vCPUs (AMD EPYC)."]}}